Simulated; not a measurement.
{"formula": "Ca6Pd2In", "space_group": "Immm", "property": "relaxed structure and formation energy", "method": {"name": "r²SCAN", "program": "dft", "known_error": "On alloys and other crystals with few anions or none in our tests, it missed measured formation enthalpies by 0.05 eV per atom and volumes by 1.5% on average. Its competing phases and elements may have used any of our builds. Put on one zero, their energies agreed within 0.13 meV per atom in nine of ten, but about one magnetic run in fifty ended in another state."}, "notes": ["A learned potential took the relaxation's first steps, and DFT finished it. No distortion of lower symmetry was looked for, except any that an order of spins or orbitals brings, so the crystal may be unstable against one.", "The hull is built from a list of measured and predicted phases of these elements, in the same method. Most of those were relaxed by a learned potential and then loosely by DFT, which in a few left the potential's cell as it was.", "In our tests the cohesive energies of 22 transition metals missed by 0.4 eV per atom on average, and a compound carries its elements' errors in proportion.", "The states at the Fermi level are averaged over about 0.1 eV.", "A label such as Ca1 counts that element's sites, in the structure's order.", "The formation energy is relative to fcc Ca, fcc Pd (ferromagnetic in r²SCAN, unlike the real metal; the moments lower that metal by about 10 meV per Pd atom) and tetragonal In.", "Our list of phases has no other structure of this formula, so none was compared."], "caution": "Some of these results are doubtful; see the notes after them.", "values": {"formation_energy_eV_per_atom": -0.503, "energy_above_hull_meV_per_atom": 33, "cohesive_energy_eV_per_atom": 3.07, "band_gap_eV": 0.0, "states_at_fermi_level_per_eV_per_atom": 0.59, "unenhanced_sommerfeld_coefficient_mJ_per_K2_per_mol_of_atoms": 1.4, "density_g_per_cm3": 3.56, "volume_Å3_per_atom": 29.44, "magnetic_order": "ferromagnetic", "kind_of_order_is_decided_in_this_method": true, "net_moment_μB_per_formula_unit": 0.69, "dimensions_of_bonding": 3, "is_polar": false, "nearest_neighbours_Å": {"Pd–Pd": 2.84, "Ca–Pd": 2.93, "Pd–In": 3.13, "Ca–In": 3.29}, "neighbours": {"Ca1": "2 Pd at 2.94 and 3.35 Å, 2 In at 3.29 and 3.43 Å and 9 Ca at 3.63 to 3.90 Å", "Ca2": "3 Pd (1 at 2.93 and 2 at 3.11 Å), 1 In at 3.54 Å and 8 Ca at 3.57 to 3.79 Å", "Ca3": "3 Pd (2 at 3.04 and 1 at 3.14 Å), 2 In at 3.33 and 3.77 Å and 7 Ca at 3.53 to 3.90 Å", "Pd1": "8 Ca (2 at 2.94, 4 at 3.11 and 2 at 3.14 Å) and 1 In at 3.13 Å", "Pd2": "1 Pd at 2.84 Å and 8 Ca (2 at 2.93, 4 at 3.04 and 2 at 3.35 Å)", "In1": "12 Ca (4 at 3.43, 4 at 3.54 and 4 at 3.77 Å) [icosahedron]", "In2": "2 Pd at 3.13 Å and 8 Ca (4 at 3.29 and 4 at 3.33 Å)"}, "lowest_mixture_of_other_formulas": [{"formula": "Ca5Pd2In", "space_group": "I4/mcm", "share_of_atoms": 0.556, "formation_energy_eV_per_atom": -0.594, "structure_is_from": "Alexandria"}, {"formula": "Ca5Pd2", "space_group": "C2/c", "share_of_atoms": 0.292, "formation_energy_eV_per_atom": -0.484, "structure_is_from": "the Materials Project"}, {"formula": "Ca8In3", "space_group": "P-1", "share_of_atoms": 0.153, "formation_energy_eV_per_atom": -0.423, "structure_is_from": "the Materials Project"}], "energy_above_that_mixture_meV_per_atom": 33}, "structure": {"cell": {"a": 9.689, "b": 9.891, "c": 11.058}, "sites": [["Ca", "8l", 0, 0.3066, 0.2423], ["Ca", "8m", 0.1843, 0, 0.1619], ["Ca", "8n", 0.2916, 0.3214, 0], ["Pd", "4g", 0, 0.1835, 0], ["Pd", "4i", 0, 0, 0.3715], ["In", "2b", 0, 0.5, 0.5], ["In", "2d", 0.5, 0, 0.5]], "relaxed_in": "r²SCAN", "before_relaxation": {"source": "a calculated one from the Alexandria database", "space_group": "Immm", "cell": {"a": 9.73, "b": 9.842, "c": 11.126}, "sites": [["Ca", "8l", 0, 0.3044, 0.2418], ["Ca", "8m", 0.1879, 0, 0.1641], ["Ca", "8n", 0.2918, 0.3194, 0], ["Pd", "4g", 0, 0.1738, 0], ["Pd", "4i", 0, 0, 0.3704], ["In", "2b", 0, 0.5, 0.5], ["In", "2d", 0.5, 0, 0.5]]}}, "notes_on_the_results": {"notes": ["The relaxed crystal is itself among the listed phases, one from Alexandria.", "DFT often gives a metal weak moments that the real one lacks, so this one's may not be real."]}, "run_times": {"relaxation_and_ground_state": ["The learned potential PET-MAD, first guess at the structure, which DFT may not use (18 atoms): 15 s on 4 vCPUs (Intel Xeon).", "r²SCAN single point, 2 runs (18 atoms): 35 s (72 k-points, light settings) and 91 s (3×3×3 k-mesh, spin-polarised) on 4 vCPUs (Intel Xeon).", "r²SCAN single point, 9 runs: from 22 s (18 atoms, 4×4×4 k-mesh, spin-polarised, light settings) to 7.8 min (36 atoms, 36 k-points, spin-polarised, light settings) on 16 vCPUs, summing to 19 min.", "r²SCAN relaxation (18 atoms, 72 k-points, spin-polarised, 5 steps): 2.4 min on 16 vCPUs (Intel Xeon).", "r²SCAN single point with band energies (18 atoms, 192 k-points, bands at 90 k-points, spin-polarised): 3.6 min on 16 vCPUs (Intel Xeon).", "Together these used 6.8 vCPU-hours."]}}